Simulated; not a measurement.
{"formula": "NaNi2P3O10", "space_group": "P2_1/m", "property": "Bader charges", "method": {"name": "r²SCAN+U (U = 2.4 eV on Ni), with Bader's analysis of the density", "program": "our DFT code", "known_error": "In our tests on over 100 crystals, our DFT code's and VASP's mean charges of an element differed by 0.01 e in the median, and by about 0.3 e at most, in perchlorates, where our DFT code's match a calculation with all the electrons."}, "notes": ["Sites are numbered by element in the order of the structure's list, and are given only where an element's atoms differ by 0.05 e or more.", "A Bader charge is not an oxidation state: in a salt it's usually smaller, and in an alloy it also counts how the atoms share the space.", "Our own script averages the atoms' charges, and gives any maximum of the density on a bond between two like atoms of a non-metal or metalloid to those atoms.", "The remaining notes are on the crystal's structure and ground state.", "In our tests on oxides of divalent Mn or Ni, the gap in r²SCAN with a U was mostly too narrow, by up to 1.8 eV.", "r²SCAN+U can choose the wrong magnetic order, or give one to a crystal that really has none."], "values": {"mean_charges_e": {"Na": 0.89, "Ni": 1.45, "P": 3.88, "O": -1.54}, "charges_of_unlike_sites_e": {"O1": -1.51, "O2": -1.61, "O3": -1.61, "O4": -1.52, "O5": -1.54, "O6": -1.51, "O7": -1.54}, "mean_basin_volumes_Å3": {"Na": 8.4, "Ni": 8.9, "P": 2.8, "O": 14.0}}, "structure": {"cell": {"a": 4.668, "b": 8.422, "c": 8.958, "beta": 97.99}, "sites": [["Na", "2a", 0, 0, 0], ["Ni", "4f", 0.0456, 0.0713, 0.3428], ["P", "2e", 0.3355, 0.25, 0.8143], ["P", "2e", 0.4817, 0.25, 0.1535], ["P", "2e", 0.6065, 0.25, 0.5375], ["O", "2e", 0.2967, 0.25, 0.4566], ["O", "2e", 0.5344, 0.25, 0.9755], ["O", "2e", 0.5889, 0.25, 0.7147], ["O", "2e", 0.7961, 0.25, 0.2306], ["O", "4f", 0.166, 0.0992, 0.7961], ["O", "4f", 0.2302, 0.5983, 0.49], ["O", "4f", 0.3206, 0.0991, 0.1788]], "relaxed_in": "r²SCAN+U (U = 2.4 eV on Ni)", "starting_structure": "a calculated one from the Materials Project"}, "ground_state": {"method": "r²SCAN+U", "program": "our DFT code", "energy_above_hull_meV_per_atom": 2, "magnetic_order": "antiferromagnetic"}, "run_times": {"this_property": ["Our DFT code, r²SCAN+U single point with Bader charges (32 atoms, 108 k-points, spin-polarised): 2.0 min on 16 vCPUs (Intel Xeon)."]}}